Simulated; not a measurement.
{"compound": "Li4Rb4(OtBu)8", "formula": "C32H72Li4O8Rb4", "g_per_mol": 954.6, "ligands_with_charges_guessed_from_their_bond_lengths": {"OtBu": "CC(C)(C)[O-], bound 4 by 1 O to 3 metal atoms, 4 by 1 O to 4 metal atoms"}, "crystal": "The start is a measured structure (at 160 K, David R. Armstrong et al., 2000, doi:10.1021/ja002217z; COD 4116233). As it's used here, it's in P2_1 and is made of molecules, with 2 C32H72Li4O8Rb4 in a primitive cell.", "method": "Plane-wave PAW DFT in VASP 6.6.1, at 520 eV, without spin–orbit coupling. rev-vdW-DF2 relaxed the crystal, with its cell and in its starting symmetry unless a mode at Γ proved clearly unstable, and the free molecule. r²SCAN-D4, r²SCAN+rVV10 and, in all but the dearest crystals, PBE0-D4 are single points on those structures. The compound is taken to stay this crystal and to evaporate whole: melting, other crystal forms, the loss of a ligand and decomposition weren't calculated, so a value doesn't show that it can be sublimed. Each molecule is in a cube that keeps it over 9 Å from its images, with a dipole correction. The crystal's k-mesh is 2×2×1 for its energies, in a primitive cell of 11.7×12.8×17.0 Å, and repeats over at least 10.5 Å for its relaxation. PBE0's exact exchange is cut off at 7 Å in both phases. No larger or smaller molecule was tried in the vapour. Its vibrations weren't calculated, so it has no vapour pressure, and the crystal's stability is untested.", "known_errors": ["In a check against measurements, rev-vdW-DF2 met our marks for enthalpies and temperatures, but missed our mark for changes between like compounds. They're mostly halides, carbonyls, cyclopentadienyls and β-diketonates, with no amide or alkoxide. Some vibrations, single points and gases' shapes were redone after its first scores.", "On 69 measured crystals the enthalpy's mean error was 13% in rev-vdW-DF2, 13% in r²SCAN-D4, 19% in r²SCAN+rVV10 and 11% in PBE0-D4, with biases of +8%, +3%, +17% and +3%. Part of that is the measurements', as two of one compound differ by 13% on average, in the 39 that have several. In rev-vdW-DF2 the change between 92 like pairs was off by 14 kJ/mol (81% of its mean size), with the right sign in 40 of the 53 changes of 10 kJ/mol or more.", "On 29, the kelvins at which a measured pressure is reached were off by 8%, 12%, 8% and 12%, in that order of methods, and the pressures by a mean 1.0, 1.6, 1.0 and 1.7 powers of ten. For the 16 metal-organics, hypothetical packings included, log10 of the calculated pressure over the measured one averaged +1.2, +1.9, +0.1 and +2.4, and 9 M(acac)3's entropies of sublimation were 12 to 20% too high, which r²SCAN+rVV10's high enthalpies offset.", "Hypothetical packings were off by 24% in 25 enthalpies and 15% in 6 temperatures, in rev-vdW-DF2. The worst temperature, ZrBr4's, was off by -44%.", "A second DFT program, our DFT code, repeated 44 early crystals' static energies on the same structures. It differed by a mean 1.5% in r²SCAN+rVV10, but was always lower in rev-vdW-DF2: by 4 to 7% for compounds with carbon, and by up to 18% for halides.", "In small crystals, 680 eV (six tested) or finer grids (five) moved the static energies by 0.6% at most. Another 3 Å on the least vacuum and the mesh's least repeat (eleven) moved them by up to 0.3%, or 2% in SbI3. A larger cell for the vibrations moved six crystals' entropies by up to 1.6%, and their lowest optical modes by up to 7%, but in 39 whose first cell had forces of over 0.04 eV/Å it moved the entropy by up to 6%, and in 17 of those a low mode by 10 to 58%. ", "For a random 30 early molecules of over 35 atoms, a longer search of the gas's shapes, from another seed, gained at most 0.6 kJ/mol (0.3% of the static energy). "], "spin": {"net_unpaired_electrons": "0", "about": "No other spin of the crystal's own molecule was calculated."}, "sublimation": [{"change": "Li4Rb4(OtBu)8, crystal → Li4Rb4(OtBu)8, gas", "static_energy_kJ_per_mol": {"rev-vdW-DF2": 170.8, "r²SCAN-D4": 145.1, "r²SCAN+rVV10": 174.1, "PBE0-D4": 142.6, "range": "31.5 kJ/mol, 20% of their mean size"}, "enthalpy_at_298_K_kJ_per_mol_guessed_as_2RT_less": {"rev-vdW-DF2": 165.9, "r²SCAN-D4": 140.2, "r²SCAN+rVV10": 169.1, "PBE0-D4": 137.6, "range": "31.5 kJ/mol, 21% of their mean size"}}], "parts_of_the_first_static_energy_kJ_per_mol": {"parting_the_rigid_molecules_in_rev-vdW-DF2": 181.5, "their_relaxing_in_the_gas_in_rev-vdW-DF2": -10.7, "the_D4_term_of_r²SCAN-D4": 109.0, "the_D4_term_of_PBE0-D4": 170.1}, "in_rev-vdW-DF2": {"mean_bonds_Å": {"measured": {"Li–O": 1.886, "Rb–O": 2.907, "Li to Li (bridged, and perhaps no bond)": 2.444, "Li to Rb (bridged, and perhaps no bond)": 3.228, "Rb to Rb (bridged, and perhaps no bond)": 4.064}, "relaxed_crystal": {"Li–O": 1.894, "Rb–O": 2.91, "Li to Li (bridged, and perhaps no bond)": 2.434, "Li to Rb (bridged, and perhaps no bond)": 3.218, "Rb to Rb (bridged, and perhaps no bond)": 4.125}, "gas": {"Li–O": 1.894, "Rb–O": 2.903, "Li to Li (bridged, and perhaps no bond)": 2.449, "Li to Rb (bridged, and perhaps no bond)": 3.216, "Rb to Rb (bridged, and perhaps no bond)": 4.07}}, "crystal": {"density_g_per_cm3": 1.334, "short_contacts_between_molecules_Å": {"H···H": 2.17, "C···H": 2.88, "C···C": 3.73, "Rb···C": 3.75}, "space_group": "P2_1", "hall_symbol": "P 2yb", "cell_Å_and_degrees": [11.653, 16.995, 12.782, 90.0, 110.122, 90.0], "fractional_sites": "Rb 0.1800 0.8704 0.5938; Rb 0.1801 0.6296 0.5939; Rb 0.3122 0.8702 0.9405; Rb 0.3123 0.6300 0.9406; O 0.3039 0.7500 0.5286; O 0.1033 0.9221 0.7678; O 0.1034 0.5779 0.7680; O 0.4846 0.7502 0.0169; O 0.0128 0.7500 0.6434; O 0.4316 0.8379 0.7726; O 0.4317 0.6622 0.7727; O 0.1156 0.7500 0.8888; C 0.2795 0.8238 0.3607; C 0.2794 0.6764 0.3605; C 0.4728 0.7500 0.4588; C 0.0417 0.0443 0.6683; C 0.9303 0.9908 0.7889; C 0.1441 0.0425 0.8754; C 0.9303 0.5092 0.7889; C 0.0424 0.4554 0.6691; C 0.1442 0.4578 0.8762; C 0.5693 0.8240 0.1880; C 0.5693 0.6763 0.1879; C 0.7036 0.7501 0.1045; C 0.8245 0.8236 0.5619; C 0.8247 0.6762 0.5619; C 0.9165 0.7500 0.4411; C 0.6361 0.8644 0.7738; C 0.6361 0.6357 0.7738; C 0.9203 0.7502 0.9158; C 0.3330 0.7501 0.4310; C 0.0566 0.9968 0.7752; C 0.0568 0.5032 0.7757; C 0.5784 0.7501 0.1209; C 0.8987 0.7500 0.5549; C 0.5137 0.8994 0.7724; C 0.5138 0.6007 0.7725; C 0.0603 0.7501 0.9717; C 0.4616 0.9521 0.6685; C 0.4617 0.5480 0.6686; C 0.5397 0.9521 0.8764; C 0.5400 0.5481 0.8766; C 0.0979 0.8232 0.0468; C 0.0976 0.6768 0.0466; Li 0.4099 0.7500 0.6724; Li 0.0472 0.8218 0.7657; Li 0.0473 0.6782 0.7658; Li 0.4869 0.7501 0.8746; H 0.1790 0.8241 0.3371; H 0.3017 0.8266 0.2835; H 0.3162 0.8776 0.4093; H 0.1788 0.6762 0.3368; H 0.3015 0.6738 0.2833; H 0.3159 0.6225 0.4089; H 0.4990 0.7501 0.3837; H 0.5134 0.8026 0.5084; H 0.5133 0.6973 0.5082; H 0.1312 0.0523 0.6576; H 0.0026 0.1032 0.6705; H 0.9805 0.0118 0.5954; H 0.8660 0.9596 0.7168; H 0.8908 0.0489 0.7952; H 0.9381 0.9572 0.8649; H 0.1522 0.0124 0.9542; H 0.1130 0.1032 0.8811; H 0.2356 0.0462 0.8678; H 0.8662 0.5402 0.7166; H 0.9378 0.5431 0.8647; H 0.8909 0.4511 0.7954; H 0.1320 0.4475 0.6587; H 0.0035 0.3965 0.6715; H 0.9813 0.4877 0.5960; H 0.1520 0.4882 0.9548; H 0.1131 0.3972 0.8823; H 0.2358 0.4541 0.8689; H 0.5778 0.8774 0.1421; H 0.6412 0.8264 0.2712; H 0.4798 0.8254 0.1999; H 0.5777 0.6228 0.1421; H 0.6412 0.6738 0.2711; H 0.4797 0.6749 0.1998; H 0.7111 0.6975 0.0568; H 0.7819 0.7501 0.1837; H 0.7111 0.8028 0.0568; H 0.8069 0.8240 0.6415; H 0.7353 0.8261 0.4937; H 0.8763 0.8773 0.5584; H 0.8070 0.6757 0.6414; H 0.7354 0.6737 0.4937; H 0.8766 0.6226 0.5584; H 0.8283 0.7500 0.3718; H 0.9673 0.6976 0.4312; H 0.9671 0.8025 0.4312; H 0.6763 0.8279 0.8489; H 0.7032 0.9103 0.7743; H 0.6221 0.8269 0.7000; H 0.6764 0.6723 0.8488; H 0.7033 0.5899 0.7742; H 0.6221 0.6732 0.6999; H 0.8901 0.8029 0.8629; H 0.8898 0.6976 0.8628; H 0.8727 0.7502 0.9770; H 0.4382 0.9162 0.5921; H 0.3790 0.9833 0.6700; H 0.5278 0.9975 0.6644; H 0.4382 0.5839 0.5922; H 0.3792 0.5167 0.6703; H 0.5279 0.5026 0.6645; H 0.6095 0.9969 0.8793; H 0.5740 0.9162 0.9529; H 0.4562 0.9836 0.8747; H 0.6097 0.5033 0.8794; H 0.5744 0.5840 0.9530; H 0.4565 0.5166 0.8749; H 0.1972 0.8224 0.0936; H 0.0519 0.8250 0.1091; H 0.0744 0.8776 0.9967; H 0.1968 0.6774 0.0935; H 0.0515 0.6750 0.1088; H 0.0739 0.6225 0.9964"}, "gas": {"Li4Rb4(OtBu)8": {"search": "The learned potential OrbMol-v2 relaxed 48 shaken starts, with any groups turned, and no other isomer tried. DFT relaxed the shape that it has in the crystal's start, and the potential's lowest. The second ended lower, by 3.2 kJ/mol.", "ligand_atoms_at_bonding_distance": "Li has 3 O (×4); Rb has 4 O (×4)", "dipole_D": 0.0, "structure_Å": "Rb -0.173 2.869 0.146; Rb -2.689 -0.110 -1.020; Rb 2.689 0.110 1.020; Rb 0.173 -2.869 -0.146; O -1.461 2.093 -2.194; O 1.214 2.020 2.404; O -2.394 -2.251 0.732; O 2.641 -1.863 -0.942; O -1.801 0.854 1.706; O 1.676 1.232 -1.600; O -0.153 -0.933 -2.448; O 0.278 -1.152 2.341; C -1.613 3.083 -4.393; C -2.124 4.416 -2.329; C -3.672 2.584 -3.046; C 1.260 2.792 4.692; C 3.355 2.682 3.315; C 1.595 4.379 2.777; C -3.893 -3.307 2.304; C -4.572 -2.920 -0.080; C -2.812 -4.618 0.457; C 4.889 -2.346 -0.188; C 3.341 -4.178 -0.905; C 4.246 -2.567 -2.604; C -4.216 1.196 1.680; C -2.670 3.026 2.396; C -2.956 0.997 3.832; C 2.792 1.726 -3.693; C 0.404 -1.101 -4.800; C -0.240 -1.622 4.661; C -2.189 3.009 -2.963; C 1.831 2.933 3.266; C -3.380 -3.236 0.851; C 3.738 -2.706 -1.154; C -2.873 1.497 2.376; C 2.659 2.063 -2.194; C -0.463 -1.633 -3.641; C 0.677 -1.927 3.460; C 2.274 3.550 -2.061; C -1.947 -1.447 -4.017; C 4.032 1.855 -1.524; C -0.189 -3.142 -3.481; C 2.131 -1.604 3.862; C 0.585 -3.434 3.145; Li -0.034 0.992 -2.461; Li -0.070 0.734 2.549; Li -1.584 -1.058 1.847; Li 1.688 -0.668 -1.935; H -2.158 3.794 -5.036; H -1.661 2.087 -4.865; H -0.556 3.395 -4.353; H -1.075 4.756 -2.271; H -2.689 5.167 -2.905; H -2.546 4.389 -1.309; H -4.280 3.284 -3.643; H -3.753 1.587 -3.512; H -4.108 2.540 -2.032; H 0.173 2.978 4.678; H 1.719 3.495 5.408; H 1.429 1.767 5.061; H 3.558 1.660 3.677; H 3.879 3.385 3.983; H 3.787 2.794 2.305; H 2.011 4.507 1.762; H 2.069 5.130 3.431; H 0.513 4.596 2.748; H -3.055 -3.542 2.983; H -4.674 -4.073 2.445; H -4.312 -2.331 2.599; H -4.229 -2.881 -1.130; H -5.371 -3.677 -0.018; H -5.012 -1.944 0.187; H -2.453 -4.593 -0.588; H -1.967 -4.880 1.117; H -3.562 -5.422 0.535; H 5.207 -1.302 -0.353; H 5.772 -2.992 -0.322; H 4.550 -2.454 0.858; H 2.530 -4.471 -1.594; H 4.181 -4.875 -1.060; H 2.988 -4.303 0.134; H 3.439 -2.831 -3.308; H 5.113 -3.216 -2.817; H 4.544 -1.523 -2.796; H -4.234 1.641 0.669; H -5.070 1.617 2.235; H -4.364 0.106 1.598; H -2.720 3.434 1.371; H -3.449 3.536 2.986; H -1.690 3.272 2.837; H -3.779 1.473 4.392; H -2.016 1.214 4.367; H -3.121 -0.094 3.855; H 3.086 0.671 -3.825; H 3.549 2.351 -4.197; H 1.829 1.883 -4.209; H 1.475 -1.236 -4.572; H 0.195 -1.619 -5.751; H 0.218 -0.024 -4.955; H -0.183 -0.553 4.926; H -1.288 -1.861 4.414; H 0.035 -2.205 5.556; H 1.269 3.721 -2.481; H 2.281 3.856 -1.000; H 2.983 4.207 -2.591; H -2.190 -0.373 -4.084; H -2.598 -1.920 -3.261; H -2.187 -1.913 -4.987; H 4.827 2.430 -2.028; H 4.310 0.788 -1.552; H 4.004 2.195 -0.474; H -0.344 -3.691 -4.424; H 0.852 -3.306 -3.155; H -0.876 -3.581 -2.735; H 2.829 -1.916 3.065; H 2.430 -2.134 4.781; H 2.243 -0.521 4.038; H 1.314 -3.709 2.363; H 0.809 -4.052 4.029; H -0.431 -3.687 2.799"}}}, "run_times": ["r²SCAN single point on a molecule, to choose its spin, in VASP (120 atoms): 166 s on 32 vCPUs (AMD EPYC).", "rev-vdW-DF2 relaxation of a crystal and its cell in VASP (240 atoms): 1,533 s on 32 vCPUs (AMD EPYC).", "single points on a crystal, up to r²SCAN+rVV10, in VASP (240 atoms): 1,691 s on 32 vCPUs (AMD EPYC).", "single points on a crystal, up to PBE0, in VASP (240 atoms): 13,187 s on 32 vCPUs (AMD EPYC).", "rev-vdW-DF2 single point on a molecule in its crystal's shape, in VASP (120 atoms): 282 s on 32 vCPUs (AMD EPYC).", "a search of a molecule's shapes, with the learned potential OrbMol-v2 (120 atoms): 698 s on 8 vCPUs (Intel Xeon).", "rev-vdW-DF2 relaxation of a molecule in VASP, 2 runs (120 atoms): 1,799 to 4,523 s each on 32 vCPUs (AMD EPYC, Intel Xeon).", "single points on a molecule, up to r²SCAN+rVV10, in VASP (120 atoms): 2,718 s on 32 vCPUs (AMD EPYC).", "single points on a molecule, up to PBE0, in VASP (120 atoms): 4,787 s on 32 vCPUs (AMD EPYC)."]}